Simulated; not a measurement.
{"formula": "ErPaN2Se", "space_group": "I4mm", "property": "electric field gradients and quadrupole couplings", "method": {"name": "r²SCAN", "program": "our DFT code", "known_error": "In our tests on 74 crystals, 83 quadrupole couplings of various elements lay typically 10% from the measured ones, and within 25% four times in five, though small ones can be far off."}, "notes": ["The gradients are for atoms at rest. Vzz is the tensor's principal value of largest size. A coupling is the size of eQVzz/h, for the isotope's tabulated quadrupole moment Q (Stone, IAEA, INDC(NDS)-0833, 2021). The gradients are calculated with harder PAW data than usual, which can change the gradients at elements other than Pa by about a tenth.", "Spin–orbit coupling is left out, which can move the gradients at and beside Pa. In our tests it moved some heavy elements' by next to nothing, and Bi's in Bi₂Se₃ by over half.", "Any hyperfine field from the 4f moments of Er is left out.", "The remaining notes are on the crystal's structure and ground state.", "Few compounds of Pa have been made, so a missing competing phase is likelier than usual.", "Er is calculated as trivalent, with its 4f electrons held in the core, so their moment and levels are left out. Its PAW file is pslibrary's, regenerated with an added f projector that was set by agreement with VASP.", "The gap in r²SCAN is typically 20 to 30% too narrow, by our tests.", "With spin–orbit coupling a gap in r²SCAN is usually too narrow, so it needn't be nearer the real one than the gap without.", "The ground state's values with spin–orbit coupling are our DFT code's without it, plus the changes that VASP finds in r²SCAN, since our DFT code can't add it with our PAW files that hold 4f electrons in the core."], "caution": "The crystal's structure or ground state is in some doubt; see the notes after the results.", "values": {"sites": {"Er": {"Vzz_1e21_V_per_m2": null}, "Pa": {"Vzz_1e21_V_per_m2": 51.4, "asymmetry": 0.0, "Vzz_axis": "along c"}, "N": {"Vzz_1e21_V_per_m2": 1.17, "asymmetry": 0.6, "isotope": "14N", "quadrupole_coupling_size_MHz": 0.58, "highest_NQR_line_MHz": 0.522}, "Se": {"Vzz_1e21_V_per_m2": -3.6, "asymmetry": 0.0}}}, "structure": {"cell": {"a": 3.873, "c": 12.063}, "sites": [["Er", "2a", 0, 0, 0], ["Pa", "2a", 0, 0, 0.3213], ["N", "4b", 0, 0.5, 0.4029], ["Se", "2a", 0, 0, 0.6578]], "relaxed_in": "r²SCAN", "starting_structure": "a calculated one from the Alexandria database"}, "ground_state": {"method": "r²SCAN", "program": "our DFT code", "energy_above_hull_meV_per_atom": 0, "magnetic_order_without_4f_moments": "none"}, "notes_on_the_results": {"notes": ["In 10²¹ V/m², Vzz comes out as +16.0 (asymmetry 0.00) at Er. That isn't given as a value, since the 4f electrons are frozen as a round shell, which leaves out their own gradient.", "The remaining notes are on the crystal's structure and ground state.", "The ground state's band edges weren't searched for again with spin–orbit coupling, so its gap with that may be too wide."]}, "run_times": {"this_property": ["Our DFT code, r²SCAN single point with electric field gradients (5 atoms, 400 k-points, 800 eV cutoff): 51 s on 4 vCPUs (Intel Xeon)."]}}